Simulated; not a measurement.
{"formula": "La3TaO7", "space_group": "Cmcm", "property": "vacancy", "of": {"defect": "La vacancy", "site": ["La", "8g", 0.227, 0.2982, 0.25], "charge": 0}, "method": {"name": "r²SCAN supercell, relaxed in a fixed cell", "program": "dft", "known_error": "In 25 pure metals the vacancy's energy was 0.3 eV from the measured one on average and up to 1.1 eV off, and five vacancies other than O's in compounds with a gap were 0.2 to 1.1 eV too low; no alloy or metallic compound was checked, and of magnetic compounds only two oxides, whose O vacancies were 0.3 and 0.9 eV too high."}, "notes": ["Those differ slightly, which adds to the error of any difference between the runs, and can by itself fail a check.", "It is in a supercell of 66 atoms that repeats every 10.3 Å.", "In the compound the chemical potential of La is at most its element's, and wherever it is lower, the vacancy costs less by as much.", "Only the neutral defect was calculated, though in a crystal with a gap a charged one may cost less.", "An element's sites are numbered in the order in which the structure lists them.", "The values leave out spin–orbit coupling.", "The remaining notes are on the crystal's structure and ground state.", "In a wide-gap oxide of Ti, V, Nb, Ta, Mo or W, the gap in r²SCAN is typically 0 to 15% below the measured edge of absorption, by our tests."], "caution": "Some of these results are doubtful; see the notes after them.", "structure": {"cell": {"a": 11.198, "b": 7.58, "c": 7.778}, "sites": [["La", "4a", 0, 0, 0], ["La", "8g", 0.227, 0.2982, 0.25], ["Ta", "4b", 0, 0.5, 0], ["O", "4c", 0, 0.4375, 0.25], ["O", "8g", 0.1301, 0.0246, 0.25], ["O", "16h", 0.1242, 0.315, 0.533]], "relaxed_in": "r²SCAN", "starting_structure": "a calculated one from the Materials Project"}, "values": {"formation_energy_with_its_atom_put_in_its_element_eV": 12.31, "the_same_with_no_atom_moved_eV": 15.45, "element_as": "double hcp La (space group P6_3/mmc)", "change_of_net_moment_muB": 1.0}, "ground_state": {"method": "r²SCAN", "program": "dft", "energy_above_hull_meV_per_atom": 0, "magnetic_order": "none"}, "notes_on_the_results": {"notes": ["Of the sites that DFT relaxed, the cheapest is La2.", "Relaxing moves the nearest atoms: 7 O by between 0.80 Å inwards and 0.27 Å outwards. That counts only the distance from the site, and the whole move is up to 1.26 Å. The distances that shorten by 0.4 Å or more, to under 3.6 Å, are 1 O–O from 3.08 to 1.32 Å, 1 La–O from 3.57 to 2.74 Å, 1 La–O from 3.57 to 3.02 Å, 1 O–O from 3.45 to 3.03 Å and 1 O–O from 4.19 to 3.55 Å. One further O atom moves by 1.0 Å.", "The crystal's gap in r²SCAN is 3.98 eV, and the vacancy leaves 1.0 electrons in it, about 0.3 eV above the valence band, and 1.0 empty states in it, about 1.5 eV above the valence band.", "Many real oxides, nitrides and halides trap a hole on one or two anions beside a cation's vacancy, and a functional without exact exchange tends to spread it. So such a vacancy's empty levels may lie much deeper in the gap, and nothing here shows that it is a shallow acceptor.", "A learned potential (PET-OMat) gave DFT its first guesses. It also pushed the atoms around this vacancy to look for other minima, and the lowest that it reached in that way led DFT to a higher form. Eight further starting structures for DFT had a new bond between two of the vacancy's anions. One of those gave the lowest form. Also relaxed: La2 from a pushed guess, 0.07 eV higher (its largest move is O's 1.25 Å and its shortest new contact is O–O at 1.32 Å); La1 from a pushed guess, 0.13 eV higher (its largest move is O's 0.89 Å and its shortest new contact is O–O at 1.33 Å); La2 from a starting structure with bonded anions, 0.36 eV higher (its largest move is O's 1.45 Å, its shortest new contact is O–O at 1.33 Å and its highest filled level lies about 0.4 eV above the valence band); La1 from a starting structure with bonded anions, 0.37 eV higher; La1 from a starting structure with bonded anions, 0.43 eV higher; La2 from a starting structure with bonded anions, 0.52 eV higher; La1 from the undistorted crystal, 1.38 eV higher; La2 from the undistorted crystal, 1.59 eV higher; La1 from a starting structure with bonded anions, 1.80 eV higher; La2 from a starting structure with bonded anions, 1.96 eV higher."]}, "run_times": {"this_property": ["The learned potential PET-OMat, relaxations of a supercell with a vacancy (65 atoms, 2 defect positions): 84 s on 16 vCPUs (Intel Xeon).", "r²SCAN relaxation in a fixed cell, 25 runs (9 k-points): from 24 s (65 atoms, 8 steps) to 6.3 min (65 atoms, spin-polarised, 25 steps) on 16 vCPUs (AMD EPYC), summing to 40 min.", "r²SCAN single point, 31 runs: from 24 s to 2.0 min (both of those: 65 atoms, 9 k-points, spin-polarised) on 16 vCPUs, summing to 26 min.", "r²SCAN single point (22 atoms, 54 k-points): 10 s on 4 vCPUs (AMD EPYC).", "r²SCAN single point (65 atoms, 9 k-points, spin-polarised): 2.2 min on 16 vCPUs (AMD EPYC).", "Together these used 19 vCPU-hours.", "Its runs, timed or not, include those on the perfect crystal, but not any shared ones behind its element's energy."]}}